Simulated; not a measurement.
{"property": "energy of a planar fault", "host": "Al3Sc", "host_structure": "L1₂", "fault": "superlattice intrinsic stacking fault on (1 1 1), with a shift of 1/3[-1 -1 2]", "condition": "−3% of normal strain", "series": ["The superlattice intrinsic stacking fault on (1 1 1), with a shift of 1/3[-1 -1 2] in L1₂ Al3Sc, by normal strain"], "definition": "The energy is the excess over the perfect crystal, for each unit of the fault's area. The strain lies along the normal, with the plane's lattice held, and the crystal free to shear. Every functional's energy is at r²SCAN's constant normal stress, and counts the work done against that, which is most of the strain's effect, so their agreement on it says little.", "method": "r²SCAN, with plane waves and PAW, in a periodic cell of 40 atoms with no vacuum, and one fault in its 23 Å. Its structure was searched for in the unstrained neutral crystal. The learned potential PET-MAD relaxed 4 shaken starts, and 4 in cells doubled in the plane. r²SCAN relaxed the ideal structure, the potential's lowest and a shake of the best, with the atoms and the cell's third vector free. No atom was added or removed. The best was then shaken and relaxed again with the normal strain, so a quite different form that this favours would be missed. The plane waves faded out smoothly about a cutoff of 330 eV, with Gaussian smearing of 0.2 eV, and energies are taken to zero width. It was relaxed on 7×7×2 (generalised) k-points, and its energy is on 14×14×4 (generalised). The DFT code's search for lower electronic states ran on each final structure, on the coarser mesh, and included magnetic ones. PBEsol, RPBE and LDA repeated it as single points on r²SCAN's structures, at 300, 300 and 300 eV. The structures were scaled by 0.996 for PBEsol, 1.013 for RPBE and 0.987 for LDA, which brings the pure host to that functional's own volume. There is no spin–orbit coupling, and no vibration or temperature. Neighbours are listed out to 3.53 Å, or to 1.22 times the nearest one's distance if that is more.", "known_errors": "This method missed its check against measurements. On 15 faults in eight ordered metals the median error was 41% (57 mJ/m²), 13 were too high, seven of them twofold or more, and only 52 of 75 pairs were in the right order. Cells half as long again moved 14 faults' energies by 1.2 mJ/m² (0.5%) on average, and at most by 9 (2.5%). A search with about three times the starts changed none of 19 boundaries drawn at random. A metal's expansion is an estimate, corrected by the finer mesh's stress and a guessed stiffness, and can differ by 0.05 Å from its relaxed structure's. The effect of strain or of carriers hasn't been checked against measurements.", "fault_energy_mJ_per_m2": {"r2SCAN": 160, "PBEsol": 187, "RPBE": 142, "LDA": 214}, "agreement": "The methods agree on the sign. They span 72, or 41% of their mean size.", "at_the_fault_r2SCAN": {"energy_for_each_cell_of_the_plane_meV": 289.2, "area_of_that_cell_ang2": 28.93, "on_the_coarser_mesh_mJ_per_m2": 192, "expansion_along_the_normal_ang": -0.12, "nearest_inequivalent_atoms": [{"element": "Sc", "height_ang": -3.39, "neighbours_ang": "6 Al at 2.848, 6 Al at 2.890", "bader_charge_e": 1.24}, {"element": "Al", "height_ang": -1.16, "neighbours_ang": "2 Al at 2.718, 2 Al at 2.758, 2 Al at 2.782, 1 Sc at 2.837, 1 Sc at 2.849, 2 Sc at 2.892, 2 Al at 3.062", "bader_charge_e": -0.48}, {"element": "Sc", "height_ang": 1.06, "neighbours_ang": "3 Al at 2.837, 3 Al at 2.845, 6 Al at 2.892", "bader_charge_e": 1.27}, {"element": "Al", "height_ang": 1.11, "neighbours_ang": "2 Al at 2.718, 2 Al at 2.758, 2 Al at 2.782, 1 Sc at 2.837, 1 Sc at 2.849, 2 Sc at 2.892, 2 Al at 3.062", "bader_charge_e": -0.48}, {"element": "Sc", "height_ang": 3.34, "neighbours_ang": "6 Al at 2.848, 6 Al at 2.890", "bader_charge_e": 1.24}, {"element": "Al", "height_ang": 3.37, "neighbours_ang": "2 Al at 2.782, 1 Sc at 2.824, 2 Al at 2.827, 1 Sc at 2.845, 2 Al at 2.882, 2 Sc at 2.890, 2 Al at 2.897", "bader_charge_e": -0.35}]}, "perfect_crystal_r2SCAN": {"space_group": "Pm-3m (221)", "unstrained_cell_to_which_the_indices_refer": {"a_ang": 4.087, "b_ang": 4.087, "c_ang": 4.087, "alpha": 90.0, "beta": 90.0, "gamma": 90.0}, "bulk_modulus_at_fixed_shape_and_sites_GPa": 94, "stress_xx_yy_zz_GPa_tension_positive": [-1.3, -1.3, -6.8], "atoms": [{"element": "Al", "neighbours_ang": "4 Al at 2.832, 2 Sc at 2.832, 4 Al at 2.890, 2 Sc at 2.890", "bader_charge_e": -0.41}, {"element": "Sc", "neighbours_ang": "6 Al at 2.832, 6 Al at 2.890", "bader_charge_e": 1.23}]}, "structure_r2SCAN": {"space_group": "R-3m (166)", "cell_ang": [[5.779, 0.0, 0.0], [2.89, 5.005, 0.0], [-2.89, -1.668, 22.803]], "atoms_ang": ["Al 4.334 4.179 1.204", "Al 5.781 1.673 1.204", "Al 7.227 4.179 1.204", "Sc 2.891 1.675 1.203", "Al 4.335 0.841 3.494", "Al 2.891 3.342 3.494", "Al 1.447 0.841 3.494", "Sc 5.781 3.343 3.491", "Al 1.447 2.509 5.784", "Al 2.891 0.008 5.784", "Al 4.335 2.509 5.784", "Sc 0.001 0.007 5.792", "Al 4.340 4.175 8.067", "Al 5.781 1.680 8.067", "Al 7.222 4.175 8.067", "Sc 2.891 1.675 8.092", "Al 4.422 0.791 10.326", "Al 2.891 3.443 10.326", "Al 1.360 0.791 10.326", "Sc 5.781 3.343 10.374", "Al 1.360 -0.778 12.594", "Al 0.001 1.576 12.594", "Al -1.358 -0.778 12.594", "Sc 2.891 1.675 12.545", "Al 4.332 0.843 14.852", "Al 2.891 3.339 14.852", "Al 1.450 0.843 14.852", "Sc 5.781 3.343 14.828", "Al 1.445 2.510 17.135", "Al 2.891 0.006 17.135", "Al 4.337 2.510 17.135", "Sc 0.001 0.007 17.127", "Al 1.447 -0.828 19.426", "Al 0.001 1.676 19.426", "Al -1.445 -0.828 19.426", "Sc 2.891 1.675 19.429", "Al 4.338 0.840 21.716", "Al 2.891 3.345 21.716", "Al 1.444 0.840 21.716", "Sc 5.781 3.343 21.716"]}, "run_times": ["r²SCAN relaxation of the perfect crystal, in the DFT code (4 atoms): 14 s on 8 vCPUs (AMD EPYC).", "a search of a boundary's structures on the learned potential PET-MAD (40 atoms): 38 s on 16 vCPUs (Intel Xeon).", "r²SCAN relaxation of a fault, with single points of it and of the perfect crystal, in the DFT code (40 atoms): 290 s on 16 vCPUs (AMD EPYC).", "r²SCAN relaxation of a fault under its strain or carriers, with single points of it and of the perfect crystal, in the DFT code (40 atoms): 601 s on 16 vCPUs (Intel Xeon).", "PBEsol search for the perfect crystal's volume, in the DFT code (4 atoms): 5 s on 8 vCPUs (AMD EPYC).", "PBEsol single points on r²SCAN's structures, in the DFT code (40 atoms): 163 s on 16 vCPUs (Intel Xeon).", "RPBE search for the perfect crystal's volume, in the DFT code (4 atoms): 6 s on 8 vCPUs (AMD EPYC).", "RPBE single points on r²SCAN's structures, in the DFT code (40 atoms): 87 s on 16 vCPUs (AMD EPYC).", "LDA search for the perfect crystal's volume, in the DFT code (4 atoms): 5 s on 8 vCPUs (AMD EPYC).", "LDA single points on r²SCAN's structures, in the DFT code (40 atoms): 165 s on 16 vCPUs (Intel Xeon)."]}